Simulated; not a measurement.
{"formula": "V3Ag", "space_group": "Cmmm", "property": "optical response and colour of a metal", "method": {"name": "r²SCAN", "program": "dft", "known_error": "In our tests on 21 metals, its reflectance near 633 nm missed the measured one by 4 percentage points in the median, but by 19 to 28 in copper, TiN and AuAl₂, and in an earlier test by 38 in VN."}, "notes": ["The spectrum is that of independent particles, without local fields or spin–orbit coupling. The free electrons' damping isn't calculated, but taken as 0.1 eV. The transitions between bands are smeared by 0.1 eV, and their lifetimes, which would smooth peaks and dips, are left out.", "A reflectance is a flat surface's at normal incidence, and the colour is that of its mirror reflection in daylight. They and ε are means over polarisations. The film is free-standing and has that mean ε, and the sunlight is AM1.5G. The sphere is far smaller than the wavelength, and a value for a range is a mean over photon energy. The dip is the lowest clear local minimum from 390 to 750 nm, and its place is only rough.", "The lowest plasmon is taken as the first energy at which ε₁ rises through zero with an ε₂ under 2, or under 5 if that zero is sharp. The strongest peak of energy loss can lie far higher. Over 8 eV ε₁ often grazes zero, so the plasmon can be many eV wide, and another zero could have counted. Its energy hasn't been tested against measurement."], "caution": "Some of these results are doubtful; see the notes after them.", "values": {"unscreened_plasma_energy_of_free_electrons_eV": 3.96, "least_unscreened_plasma_energy_over_polarisations_eV": 3.23, "polarisation_of_plasmon_and_onset": "along a", "lowest_plasmon_eV": 11.27, "interband_onset_eV": null, "reflectance_percent": {"450 nm": 53, "550 nm": 56, "633 nm": 59, "650 nm": 60}, "permittivity_at_633_nm": {"ε1": -4.0, "ε2": 22}, "dip_in_reflectance": {"wavelength_nm": 420, "reflectance_percent": 52}, "interband_ε2": {"0.5 eV": 91, "0.75 eV": 66, "1 eV": 49, "1.25 eV": 40, "1.5 eV": 34, "2 eV": 22, "3 eV": 19, "5 eV": 7.1}, "plasmonic_quality_−ε1/ε2_at_633_nm": 0.18, "colour_CIELAB": {"L*": 80, "a*": 0, "b*": 3, "C*": 3}, "sunlight_absorbed_by_an_opaque_piece_percent": 37, "daylight_through_a_10_nm_film_percent": 20, "width_of_hyperbolic_range_eV": 0.0, "absorption_of_a_small_sphere_in_water_um2_per_um3": {"400 to 700 nm": 13, "700 to 1350 nm": 3.9}, "mean_interband_ε2_from_800_to_2500_nm": 54}, "structure": {"cell": {"a": 3.078, "b": 4.295, "c": 8.702}, "sites": [["V", "2a", 0, 0, 0], ["V", "4l", 0, 0.5, 0.2302], ["Ag", "2d", 0, 0, 0.5]], "relaxed_in": "r²SCAN", "starting_structure": "a guess, made by putting other elements into a known structure and scaling its cell"}, "ground_state": {"method": "r²SCAN", "program": "dft", "energy_above_hull_meV_per_atom": 147, "magnetic_order": "antiferromagnetic", "kind_of_order_is_decided_in_this_method": false}, "notes_on_the_results": {"notes": ["The free electrons' plasma energy is 3.96 eV (4.5 along a, 4.1 along b and 3.2 along c). The plasmon is given for light polarised along a, where the crystal conducts best. That polarisation's ε₁ first rises through zero at 2.16 eV, but with an ε₂ of 19 that is too damped to count as a plasmon. The lowest zero that is sharp, or has little loss, is the plasmon at 11.27 eV.", "For light polarised along a, the ε₂ of the transitions between bands is already over 1 at 0.3 eV, the lowest energy that is looked at, so no onset is given. A clear window, in which it stays under 1 just above the plasmon, is looked for only where the plasmon lies under 5 eV.", "At 633 nm, depending on the polarisation, it reflects 58% along a, 56% along b and 62% along c, a contrast of 6 points.", "The absorption of a small sphere of it in water has no strong, clear peak between 0.5 and 5 eV, but rises to 57 μm² per μm³ by 5 eV. The sphere's plasmon needs ε₁ near −3.5 and a small ε₂.", "From 2.08 eV to 3.18 eV, ε₁ is negative for one polarisation and positive for another, and that is the widest of several such stretches. But to count as hyperbolic it has to be larger in size than ε₂ in both, and no such range is 0.05 eV wide. Within that stretch it comes nearest at 2.83 eV, where ε is 0.15 + 20i along a, 1.7 + 19i along b and −1.5 + 17i along c.", "r²SCAN puts the filled d bands of Ag too high, so any transitions from them begin too low, in a true metal by some tenths of an eV. These are the figures of the magnetic order that is given, and can change much with that order. The plasma energy and colour can be far off if the moments are false. Its magnetic order, with its orbitals, has less symmetry than the structure, and so adds to any difference between polarisations. Domains, or warmth, would average that part out.", "The remaining notes are on the crystal's structure and ground state.", "The magnetic order is undecided, since the lowest states are too close to rank with confidence. DFT often gives a metal weak moments that the real one lacks, so this one's may not be real.", "In its magnetic order, a distortion strains the crystal by up to 0.6%, which is averaged out in the structure that is given."]}, "run_times": {"this_property": ["r²SCAN single point with independent-particle optics (8 atoms, 1,936 k-points, 968-point k-mesh for the optics, 126 bands, k·p interpolation between the k-points, spin-polarised): 3.2 min on 16 vCPUs (AMD EPYC)."]}}